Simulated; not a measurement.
{"series": "Guests put into the same voids of amorphous Ru₇₀Ta₃₀, in which only the guest changes", "guest": "B", "host": "amorphous Ru₇₀Ta₃₀", "what": "One extra B atom, put in turn into each cell's roomiest void and the roomiest that lies 4.5 Å or more from that, and the lowest way that was found out of the place in which it comes to rest. That can be the site of a host atom, which it has pushed away. These are single hops, often uphill or with neighbours moving too, and not a path across the film.", "method": "Plane-wave PAW DFT in our DFT code, in neutral cells at the host's own lattice, with a Gaussian smearing of 0.1 eV and no vibrational terms. r²SCAN relaxed the atoms to about 0.025 eV/Å, and ran climbing-image elastic bands to 0.06, at the one k-point (¼, ¼, ¼) and without the program's default test that a top has only one unstable direction. Its energies are single points with a search for lower electronic states, on a shifted 2×2×2 mesh, with a smooth cutoff centred on 510 eV, and are extrapolated to no smearing. PBEsol and RPBE have the same structures, scaled to the host's volume in that functional, with no relaxation or search of their own, so a very low barrier can come out negative. They start from r²SCAN's state, or for a foreign guest from V to Ni afresh, with a moment on it.", "search": "The learned potential PET-MAD-S 1.6 let the guest fall, up to six times, to any lower state that it found within 2 Å or behind a barrier under 0.3 eV. It then pulled it in up to 16 directions until it rested in a well 2 Å or more away, and relaxed up to six of those paths. r²SCAN ran up to four of the lowest. From r²SCAN's start, another learned potential then made bands to up to 32 points around the guest, and r²SCAN ran up to three of the lowest. Where r²SCAN met a lower start, both searches proposed again from there, for up to six rounds in all. r²SCAN's lowest band from the last start that moves the guest 1.8 Å or more is given, with any that ends in a well preferred.", "definitions": "The solution energy is the cell's with the guest, less the host's and that of an atom of the guest's element. Where the host relaxed to a lower state once the guest was taken out, that state is the reference (host_settled_by_eV). The barrier is the path's top over its start, and the top over the element is the sum of those two. Any settling of the glass along the path counts in its top and end. An element's reference is its crystal, relaxed in each functional: α-rhombohedral B. A rate is (kT/h) exp(−barrier/kT), with that prefactor assumed, for a guest that is already at the start. It ignores the hop back, and so is no rate of diffusion. Neighbours lie within 0.45 Å of the sum of the two covalent radii. Charges and volumes are Bader's, and are null where the program warned of unstable basins at or beside the guest, and for Be, whose charges proved erratic. Moments are Hirshfeld's, and in a host that is otherwise no magnet a small one on the cell alone may be an artefact. atoms_near lists those within 3.6 Å of the guest, by their x, y and z from it in Å. band is at the one k-point, and gives each image's distance of the guest from its start in Å, and its energy in eV. Of the other bands, an unfinished one was usually stopped as too high, so its top is no saddle, and one to no well ends under 0.05 eV below its top. band's_warnings are the program's own codes. estimated_change_at_a_relaxed_volume_eV comes from the pressures and the bulk modulus, and isn't included in any value.", "lab_check": "This missed its check. In 16 scored cases in glasses of metals alone, the main method's mean barrier was on average 48% from the measured activation energy of diffusion (Hahn et al., 1987; Dörner and Mehrer, 1991; Sharma et al., 1994; Faupel et al., 2003; Rigoni et al., 2024), and too low in all, where our mark was 20%. So these single hops' barriers and rates shouldn't be taken for those of long-range diffusion. Changes between guests in one glass were off by a mean of 0.18 eV, or 65% of their measured size, and 8 of the 8 over 0.3 eV had the right sign. Ag's mean barrier in CuZr was 32% over a doubtful measurement that we had set aside beforehand. No solution energy was checked.", "known_errors": "Sites differ, so in nitrides and carbides a case's mean solution energy has a standard error of about 0.24 eV (34% of its typical size), and its mean barrier one of 0.23 eV (18%). In other hosts those are 0.16 eV (26%) and 0.18 eV (16%). A missed path leaves a barrier too high, and a missed site leaves a solution energy too high and usually its barrier too low. A settling of the glass that no run exposed counts as binding, and leaves a solution energy too low. The later rounds of the search lowered the first round's top by over 0.1 eV in 161 of 791 voids. In 5% of hops the motion across the top is chiefly the host's, so the barrier of the guest's own step may differ. In 15 cases, a search twice as hard from another seed moved 90 solution energies by a mean of 0.24 eV (31% of their mean size): 22 down and 14 up by over 0.1 eV, and at worst by 2.0. It moved 88 barriers by a mean of 0.29 eV (22% of their mean size): 22 down and 24 up by over 0.1 eV, and at worst by 2.5. It moved those 15 cases' mean barriers by a mean of 0.16 eV (12% of their mean size). Going from the one k-point to the mesh moved 1309 barriers of voids and vacancies by a mean of 0.05 eV (5% of their mean size), and a 3×3×3 mesh then moved 16 voids' barriers by a mean of 0.02 eV (1% of their mean size). VASP's r²SCAN, on the same structures, differed from 23 barriers by a mean of 0.005 eV (0.5% of their mean size). The test of a top's order left 13 voids' barriers unchanged, 12 of them in metallic glasses. Three more, in trial cells of nitrides, gave no comparison, as the repeat found a lower start. No larger cell was tried.", "the_host": {"cells": "3 periodic cells with no surface, chosen from four or five for a low energy and no strong Bragg peak, though so small a cell can be partly ordered or demixed. Learned potentials quenched them from the melt (NEP89, under 1 GPa, at about 100 K/ps; PET-MAD-S 1.6 at about 60 K/ps). The learned PET-MAD-S 1.6 annealed each briefly and kept whichever of 460 or more local disturbances, swaps of unlike atoms among them, lowered it, and r²SCAN relaxed it to about zero stress. Such a glass can still settle further, and a deposited film can be more porous, less pure or crystalline.", "atoms_in_a_cell": {"Ru": 70, "Ta": 30}, "in_r²SCAN_without_spin": {"density_g_cm3": 13.65, "one_cell's_rough_bulk_modulus_GPa": 280, "states_at_the_Fermi_level_per_eV_and_atom": 0.82, "mean_Bader_charges_e": {"Ru": -0.55, "Ta": 1.28}}}, "over_the_voids": {"solution_energy_eV": {"count": 6, "mean": {"r²SCAN": -1.0, "PBEsol": -1.03, "RPBE": -0.94}, "r²SCAN's_range": [-1.37, -0.57], "r²SCAN's_standard_error": 0.16, "methods'_agreement_beyond_0.05_eV": {"on_each_member's_sign": {"agree": 6, "disagree": 0}, "on_each_pair's_order": {"agree": 12, "disagree": 0, "too_close_to_tell": 3}}}, "barrier_eV": {"count": 6, "mean": {"r²SCAN": 1.08, "PBEsol": 1.13, "RPBE": 1.01}, "r²SCAN's_range": [0.46, 1.77], "r²SCAN's_standard_error": 0.19, "methods'_agreement_beyond_0.05_eV": {"on_each_member's_sign": {"agree": 6, "disagree": 0}, "on_each_pair's_order": {"agree": 14, "disagree": 0, "too_close_to_tell": 1}}}, "top_over_the_element_eV": {"count": 6, "mean": {"r²SCAN": 0.08, "PBEsol": 0.1, "RPBE": 0.07}, "r²SCAN's_range": [-0.27, 0.4], "r²SCAN's_standard_error": 0.12, "methods'_agreement_beyond_0.05_eV": {"on_each_member's_sign": {"agree": 5, "disagree": 0, "too_close_to_tell": 1}, "on_each_pair's_order": {"agree": 14, "disagree": 0, "too_close_to_tell": 1}}}}, "voids": [{"cell": 1, "solution_energy_eV": {"r²SCAN": -0.71, "PBEsol": -0.77, "RPBE": -0.74}, "barrier_eV": {"r²SCAN": 1.09, "PBEsol": 1.17, "RPBE": 1.0}, "top_over_the_element_eV": {"r²SCAN": 0.37, "PBEsol": 0.4, "RPBE": 0.27}, "end_over_start_eV": {"r²SCAN": 0.69, "PBEsol": 0.73, "RPBE": 0.66}, "log10_of_the_hop's_rate_per_s": {"100 °C": {"r²SCAN": -1.8, "PBEsol": -2.9, "RPBE": -0.7, "spread": 2.2}, "400 °C": {"r²SCAN": 5.0, "PBEsol": 4.4, "RPBE": 5.6, "spread": 1.2}}, "in_r²SCAN": {"start's_distance_from_the_void_Å": 2.2, "at_the_start": {"neighbours": {"Ru": {"count": 7, "shortest_Å": 2.05, "mean_Å": 2.22}}, "charge_e": -0.14, "volume_Å³": 6.9, "moment_μB": 0.0, "atoms_near": "Ru 1.35 0.03 1.53; Ru -0.90 -1.61 -0.98; Ru 1.12 0.51 -1.81; Ru -1.87 0.91 -0.77; Ru 0.51 2.17 0.23; Ru -1.49 -0.41 1.64; Ru 1.87 -1.60 -0.35; Ta -0.24 -2.78 1.46; Ta -0.45 1.74 2.81; Ta 3.13 1.15 -0.18; Ta -0.79 -0.06 -3.32; Ta -3.38 -1.21 0.19"}, "host_atoms_displaced_over_1_Å_at_the_start": {"Ru": 3}, "rise_in_the_cell's_pressure_on_insertion_GPa": 0.93, "estimated_change_at_a_relaxed_volume_eV": {"solution_energy": -0.02, "barrier": -0.01}, "at_the_top": {"neighbours": {"Ru": {"count": 4, "shortest_Å": 1.98, "mean_Å": 2.06}, "Ta": {"count": 2, "shortest_Å": 2.4, "mean_Å": 2.43}}, "charge_e": -0.26, "volume_Å³": 7.5, "moment_μB": 0.0, "atoms_near": "Ru -1.85 -0.45 -0.54; Ru 1.98 -0.22 0.20; Ru 0.31 1.33 1.52; Ru 0.46 1.71 -1.32; Ta 0.41 -1.18 -2.04; Ta -0.81 -1.49 1.77; Ru -2.36 0.74 2.04; Ru -1.17 -2.92 -0.77; Ta 1.29 -3.04 0.18; Ru -2.56 2.13 -0.30; Ru 1.75 -1.31 2.58; Ta -1.49 1.21 -2.84; Ta 2.41 2.49 0.16"}, "moving_most_across_the_top": "the guest", "at_the_end": {"neighbours": {"Ru": {"count": 4, "shortest_Å": 2.04, "mean_Å": 2.22}, "Ta": {"count": 3, "shortest_Å": 2.3, "mean_Å": 2.34}}, "charge_e": -0.66, "volume_Å³": 8.3, "moment_μB": 0.0}, "jump_Å": 2.34, "neighbours_left_behind": 4, "other_atoms_that_moved_over_1_Å": ["Ru 1.0"], "band": [[0.0, 0.0], [0.1, 0.04], [0.2, 0.3], [0.5, 0.69], [0.9, 1.06], [1.2, 1.11], [1.5, 1.19], [1.8, 1.13], [2.1, 0.96], [2.3, 0.83]], "other_bands'_tops_eV": ["1.41", "1.43", "1.37 (to no well)", "1.59 (unfinished)"], "proposed_paths_that_gave_no_band": 1, "moved_with_spin": false, "rise_in_the_cell's_pressure_from_start_to_top_GPa": 0.36}}, {"cell": 1, "solution_energy_eV": {"r²SCAN": -0.57, "PBEsol": -0.55, "RPBE": -0.54}, "barrier_eV": {"r²SCAN": 0.74, "PBEsol": 0.73, "RPBE": 0.73}, "top_over_the_element_eV": {"r²SCAN": 0.17, "PBEsol": 0.18, "RPBE": 0.19}, "end_over_start_eV": {"r²SCAN": 0.62, "PBEsol": 0.64, "RPBE": 0.65}, "log10_of_the_hop's_rate_per_s": {"100 °C": {"r²SCAN": 2.9, "PBEsol": 3.0, "RPBE": 3.0, "spread": 0.1}, "400 °C": {"r²SCAN": 7.6, "PBEsol": 7.7, "RPBE": 7.7, "spread": 0.1}}, "in_r²SCAN": {"start's_distance_from_the_void_Å": 0.6, "at_the_start": {"neighbours": {"Ru": {"count": 6, "shortest_Å": 2.02, "mean_Å": 2.27}, "Ta": {"count": 2, "shortest_Å": 2.26, "mean_Å": 2.42}}, "charge_e": -0.46, "volume_Å³": 7.6, "moment_μB": 0.0, "atoms_near": "Ru 0.56 -1.78 -0.76; Ru -0.40 0.49 -1.99; Ru 1.16 -0.25 1.72; Ta -1.64 1.30 0.85; Ru 0.74 2.14 0.00; Ru 2.30 0.36 -0.96; Ta -1.29 -1.66 1.48; Ru -2.16 -1.20 -0.89; Ru -1.06 0.25 3.26"}, "host_atoms_displaced_over_1_Å_at_the_start": {}, "rise_in_the_cell's_pressure_on_insertion_GPa": 1.23, "estimated_change_at_a_relaxed_volume_eV": {"solution_energy": -0.03, "barrier": 0.0}, "at_the_top": {"neighbours": {"Ru": {"count": 6, "shortest_Å": 2.03, "mean_Å": 2.21}, "Ta": {"count": 1, "shortest_Å": 2.96, "mean_Å": 2.96}}, "charge_e": -0.05, "volume_Å³": 7.2, "moment_μB": 0.0, "atoms_near": "Ru 1.44 -0.72 1.24; Ru 0.29 1.03 -1.78; Ru -1.04 0.07 1.82; Ru -1.78 -1.07 -0.64; Ru 0.88 1.90 0.88; Ru 0.88 -2.29 -0.88; Ru -1.38 2.50 -0.25; Ta -0.75 -2.64 1.12; Ta -0.51 -1.11 -2.90; Ta 2.93 1.13 -0.51; Ru -2.60 1.07 -1.95"}, "moving_most_across_the_top": "the guest", "at_the_end": {"neighbours": {"Ru": {"count": 6, "shortest_Å": 2.09, "mean_Å": 2.2}, "Ta": {"count": 1, "shortest_Å": 2.82, "mean_Å": 2.82}}, "charge_e": -0.17, "volume_Å³": 7.5, "moment_μB": 0.0}, "jump_Å": 2.43, "neighbours_left_behind": 5, "other_atoms_that_moved_over_1_Å": [], "band": [[0.0, 0.0], [0.6, 0.1], [1.1, 0.03], [1.4, 0.08], [1.7, 0.29], [2.2, 0.82], [2.4, 0.73]], "other_bands'_tops_eV": ["1.05 (to no well)", "1.38 (unfinished)", "1.39 (unfinished)", "1.47 (unfinished)", "1.78 (unfinished)"], "proposed_paths_that_gave_no_band": 1, "moved_with_spin": false, "rise_in_the_cell's_pressure_from_start_to_top_GPa": 0.09}}, {"cell": 2, "solution_energy_eV": {"r²SCAN": -1.37, "PBEsol": -1.46, "RPBE": -1.28}, "barrier_eV": {"r²SCAN": 1.77, "PBEsol": 1.82, "RPBE": 1.64}, "top_over_the_element_eV": {"r²SCAN": 0.4, "PBEsol": 0.36, "RPBE": 0.36}, "end_over_start_eV": {"r²SCAN": 1.47, "PBEsol": 1.47, "RPBE": 1.35}, "log10_of_the_hop's_rate_per_s": {"100 °C": {"r²SCAN": -11.0, "PBEsol": -11.7, "RPBE": -9.2, "spread": 2.5}, "400 °C": {"r²SCAN": -0.1, "PBEsol": -0.5, "RPBE": 0.9, "spread": 1.4}}, "in_r²SCAN": {"start's_distance_from_the_void_Å": 0.2, "at_the_start": {"neighbours": {"Ru": {"count": 4, "shortest_Å": 2.15, "mean_Å": 2.23}, "Ta": {"count": 3, "shortest_Å": 2.42, "mean_Å": 2.46}}, "charge_e": -0.62, "volume_Å³": 8.9, "moment_μB": 0.0, "atoms_near": "Ru -1.63 0.31 1.37; Ru -1.58 0.79 -1.29; Ru 0.56 -1.21 -1.79; Ru 0.03 2.29 0.43; Ta 1.53 0.14 1.87; Ta 1.95 1.24 -0.89; Ta -1.44 -1.98 -0.39; Ru 0.89 -2.56 0.63; Ru 2.83 -1.25 -0.30; Ta -0.87 -1.94 2.47; Ta 0.29 0.74 -3.43"}, "host_atoms_displaced_over_1_Å_at_the_start": {}, "rise_in_the_cell's_pressure_on_insertion_GPa": 0.62, "estimated_change_at_a_relaxed_volume_eV": {"solution_energy": -0.01, "barrier": -0.04}, "at_the_top": {"neighbours": {"Ru": {"count": 4, "shortest_Å": 1.97, "mean_Å": 2.04}, "Ta": {"count": 1, "shortest_Å": 2.35, "mean_Å": 2.35}}, "charge_e": -0.15, "volume_Å³": 7.8, "moment_μB": 0.0, "atoms_near": "Ru -0.80 -1.47 1.05; Ru 1.56 1.24 -0.28; Ru -0.23 -0.78 -1.89; Ru -1.10 1.73 -0.59; Ta 0.62 0.70 2.15; Ru -2.47 0.79 1.42; Ta -2.59 -1.51 -0.89; Ru 0.79 1.56 -2.80; Ta 2.85 -1.42 1.05; Ta -0.05 -3.36 -1.09"}, "moving_most_across_the_top": "the guest", "at_the_end": {"neighbours": {"Ru": {"count": 5, "shortest_Å": 2.04, "mean_Å": 2.15}, "Ta": {"count": 2, "shortest_Å": 2.45, "mean_Å": 2.5}}, "charge_e": -0.32, "volume_Å³": 7.9, "moment_μB": 0.0}, "jump_Å": 2.62, "neighbours_left_behind": 4, "other_atoms_that_moved_over_1_Å": [], "band": [[0.0, 0.0], [0.1, 0.11], [0.4, 0.62], [0.9, 0.99], [1.2, 1.04], [1.5, 1.12], [1.9, 1.54], [2.1, 1.69], [2.5, 1.53], [2.6, 1.43]], "other_bands'_tops_eV": ["1.69", "1.79", "1.83", "2.01 (unfinished)", "2.19 (unfinished)"], "moved_with_spin": false, "rise_in_the_cell's_pressure_from_start_to_top_GPa": 0.97}}, {"cell": 2, "solution_energy_eV": {"r²SCAN": -1.34, "PBEsol": -1.34, "RPBE": -1.24}, "barrier_eV": {"r²SCAN": 1.33, "PBEsol": 1.31, "RPBE": 1.24}, "top_over_the_element_eV": {"r²SCAN": -0.01, "PBEsol": -0.04, "RPBE": -0.01}, "end_over_start_eV": {"r²SCAN": 1.23, "PBEsol": 1.21, "RPBE": 1.17}, "log10_of_the_hop's_rate_per_s": {"100 °C": {"r²SCAN": -5.1, "PBEsol": -4.8, "RPBE": -3.8, "spread": 1.3}, "400 °C": {"r²SCAN": 3.2, "PBEsol": 3.4, "RPBE": 3.9, "spread": 0.7}}, "in_r²SCAN": {"start's_distance_from_the_void_Å": 0.1, "at_the_start": {"neighbours": {"Ru": {"count": 7, "shortest_Å": 2.1, "mean_Å": 2.25}, "Ta": {"count": 1, "shortest_Å": 2.49, "mean_Å": 2.49}}, "charge_e": -0.25, "volume_Å³": 7.0, "moment_μB": 0.0, "atoms_near": "Ru -0.07 -0.98 -1.86; Ru 0.45 0.36 2.05; Ru -0.14 1.76 -1.20; Ru -1.39 -1.52 0.79; Ru 2.11 0.69 -0.04; Ru 1.27 -1.82 0.53; Ta -1.73 1.45 1.05; Ru -2.45 0.20 -1.07; Ru 0.82 2.73 1.26; Ta 1.96 0.96 -2.64; Ru -0.95 -3.14 -1.27"}, "host_atoms_displaced_over_1_Å_at_the_start": {}, "rise_in_the_cell's_pressure_on_insertion_GPa": 0.97, "estimated_change_at_a_relaxed_volume_eV": {"solution_energy": -0.02, "barrier": -0.01}, "at_the_top": {"neighbours": {"Ru": {"count": 7, "shortest_Å": 2.02, "mean_Å": 2.33}, "Ta": {"count": 1, "shortest_Å": 2.35, "mean_Å": 2.35}}, "charge_e": -0.29, "volume_Å³": 7.6, "moment_μB": 0.0, "atoms_near": "Ru -1.57 1.25 0.25; Ru 1.90 -0.34 -0.64; Ru -0.09 -0.53 2.04; Ta -1.13 -0.57 -1.97; Ru 0.55 -2.32 0.05; Ru 1.19 2.21 0.27; Ru -2.01 -1.53 0.38; Ru 0.36 1.56 -2.10; Ta -0.44 2.29 2.32; Ru 2.62 -1.22 1.76"}, "moving_most_across_the_top": "the guest", "at_the_end": {"neighbours": {"Ru": {"count": 7, "shortest_Å": 2.02, "mean_Å": 2.33}, "Ta": {"count": 1, "shortest_Å": 2.32, "mean_Å": 2.32}}, "charge_e": -0.28, "volume_Å³": 7.6, "moment_μB": 0.0}, "jump_Å": 2.04, "neighbours_left_behind": 4, "other_atoms_that_moved_over_1_Å": [], "band": [[0.0, 0.0], [0.3, 0.24], [0.9, 1.02], [1.6, 1.24], [2.0, 1.36], [2.3, 1.35], [2.0, 1.26]], "other_bands'_tops_eV": ["1.54", "1.54 (unfinished)", "1.77 (unfinished)", "1.77 (unfinished)", "2.38 (unfinished)"], "moved_with_spin": false, "rise_in_the_cell's_pressure_from_start_to_top_GPa": 0.2}}, {"cell": 3, "solution_energy_eV": {"r²SCAN": -0.65, "PBEsol": -0.7, "RPBE": -0.61}, "barrier_eV": {"r²SCAN": 0.46, "PBEsol": 0.59, "RPBE": 0.47}, "top_over_the_element_eV": {"r²SCAN": -0.19, "PBEsol": -0.11, "RPBE": -0.14}, "end_over_start_eV": {"r²SCAN": -0.69, "PBEsol": -0.67, "RPBE": -0.61}, "log10_of_the_hop's_rate_per_s": {"100 °C": {"r²SCAN": 6.7, "PBEsol": 4.9, "RPBE": 6.5, "spread": 1.8}, "400 °C": {"r²SCAN": 9.7, "PBEsol": 8.7, "RPBE": 9.6, "spread": 1.0}}, "in_r²SCAN": {"start's_distance_from_the_void_Å": 2.1, "at_the_start": {"neighbours": {"Ru": {"count": 5, "shortest_Å": 2.11, "mean_Å": 2.29}, "Ta": {"count": 3, "shortest_Å": 2.26, "mean_Å": 2.38}}, "charge_e": -0.67, "volume_Å³": 8.7, "moment_μB": 0.0, "atoms_near": "Ru -1.63 0.08 -1.34; Ru 0.53 -1.55 -1.47; Ta 1.87 -0.96 0.84; Ru -1.07 -1.85 0.77; Ta -1.58 1.38 0.95; Ru 1.30 1.64 1.00; Ru 0.13 -0.30 2.53; Ta 0.43 2.13 -1.38; Ta -3.44 -0.85 0.52"}, "host_atoms_displaced_over_1_Å_at_the_start": {}, "rise_in_the_cell's_pressure_on_insertion_GPa": 1.01, "estimated_change_at_a_relaxed_volume_eV": {"solution_energy": -0.02, "barrier": -0.02}, "at_the_top": {"neighbours": {"Ru": {"count": 3, "shortest_Å": 1.96, "mean_Å": 2.09}, "Ta": {"count": 3, "shortest_Å": 2.25, "mean_Å": 2.38}}, "charge_e": -0.49, "volume_Å³": 8.7, "moment_μB": 0.0, "atoms_near": "Ru 0.08 -1.95 -0.08; Ru -0.70 0.76 -1.89; Ru 1.09 0.29 1.85; Ta -0.57 2.16 0.32; Ta -2.42 -0.23 -0.08; Ta 2.45 0.07 -0.23; Ru 1.43 -0.70 -2.43; Ru -1.13 1.07 2.65; Ru 2.21 2.53 0.46; Ru -1.55 -2.34 -2.02"}, "moving_most_across_the_top": "the guest", "at_the_end": {"neighbours": {"Ru": {"count": 4, "shortest_Å": 2.08, "mean_Å": 2.19}, "Ta": {"count": 4, "shortest_Å": 2.5, "mean_Å": 2.62}}, "charge_e": -0.47, "volume_Å³": 8.6, "moment_μB": 0.0}, "jump_Å": 3.19, "neighbours_left_behind": 5, "other_atoms_that_moved_over_1_Å": [], "band": [[0.0, 0.0], [0.2, 0.08], [0.5, 0.13], [0.9, 0.11], [1.0, 0.23], [1.3, 0.37], [1.6, 0.29], [2.1, 0.36], [2.5, 0.09], [3.0, -0.44], [3.2, -0.71]], "other_bands'_tops_eV": ["0.38", "0.59", "0.59", "0.65 (unfinished)", "0.65 (unfinished)"], "moved_with_spin": false, "rise_in_the_cell's_pressure_from_start_to_top_GPa": 0.42}}, {"cell": 3, "solution_energy_eV": {"r²SCAN": -1.34, "PBEsol": -1.37, "RPBE": -1.22}, "barrier_eV": {"r²SCAN": 1.07, "PBEsol": 1.16, "RPBE": 0.99}, "top_over_the_element_eV": {"r²SCAN": -0.27, "PBEsol": -0.21, "RPBE": -0.24}, "end_over_start_eV": {"r²SCAN": 0.78, "PBEsol": 0.93, "RPBE": 0.73}, "log10_of_the_hop's_rate_per_s": {"100 °C": {"r²SCAN": -1.6, "PBEsol": -2.8, "RPBE": -0.4, "spread": 2.4}, "400 °C": {"r²SCAN": 5.1, "PBEsol": 4.5, "RPBE": 5.8, "spread": 1.3}}, "in_r²SCAN": {"start's_distance_from_the_void_Å": 0.6, "at_the_start": {"neighbours": {"Ru": {"count": 4, "shortest_Å": 2.08, "mean_Å": 2.19}, "Ta": {"count": 4, "shortest_Å": 2.5, "mean_Å": 2.62}}, "charge_e": -0.47, "volume_Å³": 8.6, "moment_μB": 0.0, "atoms_near": "Ru 0.92 -0.62 -1.75; Ru -0.17 1.84 1.07; Ru -1.90 -0.12 1.18; Ru 2.12 0.85 0.35; Ta 0.79 -0.82 2.23; Ta -1.66 0.42 -1.83; Ta -1.52 -2.11 -0.52; Ta 0.51 2.40 -1.36; Ru 1.21 -2.59 -0.16; Ru -2.39 2.49 -0.42; Ru -0.83 -2.87 1.87"}, "host_atoms_displaced_over_1_Å_at_the_start": {}, "rise_in_the_cell's_pressure_on_insertion_GPa": 0.81, "estimated_change_at_a_relaxed_volume_eV": {"solution_energy": -0.01, "barrier": -0.03}, "at_the_top": {"neighbours": {"Ru": {"count": 4, "shortest_Å": 2.02, "mean_Å": 2.1}, "Ta": {"count": 2, "shortest_Å": 2.54, "mean_Å": 2.76}}, "charge_e": -0.1, "volume_Å³": 8.4, "moment_μB": 0.0, "atoms_near": "Ru -0.34 0.06 -1.99; Ru -0.14 -2.01 0.21; Ru 0.92 1.74 0.56; Ru 1.91 -0.72 1.07; Ta -0.45 -0.07 2.50; Ta 1.98 1.44 -1.70; Ru -1.36 2.41 1.32; Ta -2.81 -1.40 -0.23; Ru 2.16 -1.22 -1.99; Ta -2.82 1.06 -1.64; Ta -0.78 3.25 -1.08"}, "moving_most_across_the_top": "the guest", "at_the_end": {"neighbours": {"Ru": {"count": 5, "shortest_Å": 2.0, "mean_Å": 2.07}, "Ta": {"count": 1, "shortest_Å": 2.38, "mean_Å": 2.38}}, "charge_e": -0.17, "volume_Å³": 7.0, "moment_μB": 0.0}, "jump_Å": 2.62, "neighbours_left_behind": 6, "other_atoms_that_moved_over_1_Å": [], "band": [[0.0, 0.0], [0.1, 0.07], [0.6, 0.35], [1.5, 1.06], [2.2, 0.67], [2.5, 0.56], [2.6, 0.86], [2.6, 0.83]], "band's_warnings": ["neb_end_point"], "other_bands'_tops_eV": ["1.06", "1.09", "1.38", "1.38 (unfinished)", "1.38 (unfinished)"], "moved_with_spin": false, "rise_in_the_cell's_pressure_from_start_to_top_GPa": 0.78}}], "run_times": ["a search for paths on the learned potential PET-MAD-S 1.6 (101 atoms): 1,586 s on 16 vCPUs (Intel Xeon).", "r²SCAN relaxations and elastic bands in our DFT code, for a guest in a void, 12 runs (101 atoms): 64 to 95 s each on one H100.", "searches for saddles and their ends with a learned potential, and not DFT, 6 runs (101 atoms): 47 to 105 s each on one shared H100.", "searches for lower electronic states, and single points in r²SCAN, PBEsol and RPBE, in our DFT code, 7 runs (100 to 101 atoms): 60 to 172 s each on one H100.", "r²SCAN relaxation of an element's crystal in our DFT code (12 atoms): 8 s on 8 vCPUs (AMD EPYC).", "PBEsol relaxation of an element's crystal in our DFT code (12 atoms): 7 s on 8 vCPUs (AMD EPYC).", "RPBE relaxation of an element's crystal in our DFT code (12 atoms): 7 s on 8 vCPUs (AMD EPYC).", "searches for lower electronic states, and single points in r²SCAN, PBEsol and RPBE, in our DFT code, 2 runs (100 atoms): 44 to 48 s each on one H200."]}